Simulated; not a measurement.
{"material": "amorphous Ga₀.₆Ta₀.₄O₁.₉ on Si", "family": "amorphous insulators on silicon, germanium and other cubic channels", "design": {"channel": "Si", "host": "Ga", "guest": "Ta", "share": 0.4, "nitrogen": 0}, "what": "one periodic stack of amorphous Ga₀.₆Ta₀.₄O₁.₉ and Si(001), with two interfaces", "formula": "Ga24Ta16O92Si88", "method": "A stack is periodic, with two abrupt interfaces on Si(001), and has no native oxide, interlayer, hydrogen or fixed charge. The insulator has just enough extra anions to take the electrons of the faces' cut bonds. The insulator was melted and quenched between the faces by the learned potential PET-MAD, with every mass set to 25 u, under restraints that keep the channel whole, its back bonds free of anions, the anions apart and the film unpolarised. Then r²SCAN relaxed it for up to about eight steps at one k-point, with the channel's inner planes held, and lined up the two sides by the potentials at their atoms. The insulator's edges are medians over 6 cells of the glass alone, which PET-MAD quenched and r²SCAN relaxed. They are from PBE0 with 1/ε∞ of exact exchange, in one snapshot of PET-MAD's zero-point and 300 K vibrations. The channel's edges are HSE06's at r²SCAN's lattice, with the valence edge raised as spin–orbit coupling raises r²SCAN's. The code is our DFT code, but for the channel's lattice and spin–orbit shift and the glass's ε∞, which are VASP's.", "check_against_measurements": {"summary": "This method failed its check, against internal photoemission from one group on 12 channels and photoemission from seven groups on silicon. Between channels, a change in the insulator's conduction edge over the channel's valence edge was 0.68 eV off (root mean square), where 0.5 was allowed and predicting no change gives 0.70. A change of insulator was 0.69 eV off for electrons, against 0.64, and 0.87 for holes, against 0.92. Without silica, both were about twice as far off as predicting no change. Against internal photoemission, the conduction edges of insulators other than silica lay 0.5 eV too low on silicon, on average, and 0.5 eV too high on germanium. Barriers for holes were 0.7 eV too high on average, and Al₂O₃'s and HfO₂'s on silicon 0.9 to 2.3 eV too high. Nine of the alloy channels weren't compared, SiGe among them. The channel's gap, which the barrier for electrons subtracts, is unchecked, as are the density, the permittivity and the bonds.", "properties": {}}, "caveats": ["The potential feels no long-range field, and it sets where the ions near the interface end up, and so the interface's dipole. Melting eight pairs again in r²SCAN moved their mean barriers by up to 0.7 eV, and the standard errors leave that out.", "A stack has a gap if r²SCAN gives it over 0.3 eV at its one k-point. The others are averaged in, and the mean is unsound if they are the majority.", "By our own rule, a cell is partly crystallised if its cations' strongest Bragg peak is over half a perfect crystal's. Glassy ones have 0.15 to 0.4 of it, and some lie between.", "The hybrid's gaps of these glasses can miss those of real films by about 2 eV either way. Silica's is 9.9 eV against a measured 8.9 (Afanas'ev and Stesmans, 2000)."], "this_stack": {"electron_barrier_ev": 0.843, "hole_barrier_ev": 3.932, "r2scan_gap_at_one_k_point_ev": 1.116}, "mean_of_all_stacks": {"electron_barrier_ev": 0.571, "hole_barrier_ev": 4.204, "percent_with_a_gap": 50.0}, "partly_crystallised": false, "strongest_bragg_peak_of_the_cations": 0.275, "mean_atom_of_the_channel_faces": {"bonds_to_insulator_anions": 2.0, "bonds_to_insulator_cations": 0.0, "bonds_along_the_face": 0.0, "share_with_under_four_bonds": 0.0}, "largest_force_left_ev_angstrom": 0.211, "quench_ps": 14.4, "structure_from_learned_potential": {"lattice_angstrom": [[10.88, 0.0, 0.0], [0.0, 10.88, 0.0], [0.0, 0.0, 31.441]], "sites_fractional": [["Si", 0.0156, 0.0231, 0.4284], ["Si", 0.2329, 0.2223, 0.437], ["Si", 0.9853, 0.4876, 0.4361], ["Si", 0.2675, 0.7888, 0.4302], ["Si", 0.4831, 0.9882, 0.4358], ["Si", 0.7909, 0.2665, 0.4361], ["Si", 0.5295, 0.5133, 0.4258], ["Si", 0.7288, 0.7263, 0.4344], ["Si", 0.1303, 0.3767, 0.3941], ["Si", 0.379, 0.1284, 0.3911], ["Si", 0.1254, 0.8824, 0.3858], ["Si", 0.374, 0.629, 0.3914], ["Si", 0.6405, 0.3676, 0.3892], ["Si", 0.8806, 0.1328, 0.3861], ["Si", 0.6273, 0.8783, 0.3926], ["Si", 0.8778, 0.6265, 0.3912], ["Si", 0.0078, 0.2578, 0.3458], ["Si", 0.2544, 0.0071, 0.3451], ["Si", 0.9998, 0.7503, 0.3464], ["Si", 0.2512, 0.501, 0.3482], ["Si", 0.5035, 0.2513, 0.3472], ["Si", 0.7503, 0.0012, 0.3473], ["Si", 0.5015, 0.7534, 0.3473], ["Si", 0.7559, 0.5014, 0.3461], ["Si", 0.125, 0.125, 0.3028], ["Si", 0.375, 0.375, 0.3028], ["Si", 0.125, 0.625, 0.3028], ["Si", 0.375, 0.875, 0.3028], ["Si", 0.625, 0.125, 0.3028], ["Si", 0.875, 0.375, 0.3028], ["Si", 0.625, 0.625, 0.3028], ["Si", 0.875, 0.875, 0.3028], ["Si", 0.0, 0.0, 0.2595], ["Si", 0.25, 0.25, 0.2595], ["Si", 0.0, 0.5, 0.2595], ["Si", 0.25, 0.75, 0.2595], ["Si", 0.5, 0.0, 0.2595], ["Si", 0.75, 0.25, 0.2595], ["Si", 0.5, 0.5, 0.2595], ["Si", 0.75, 0.75, 0.2595], ["Si", 0.125, 0.375, 0.2163], ["Si", 0.375, 0.125, 0.2163], ["Si", 0.125, 0.875, 0.2163], ["Si", 0.375, 0.625, 0.2163], ["Si", 0.625, 0.375, 0.2163], ["Si", 0.875, 0.125, 0.2163], ["Si", 0.625, 0.875, 0.2163], ["Si", 0.875, 0.625, 0.2163], ["Si", 0.0, 0.25, 0.173], ["Si", 0.25, 0.0, 0.173], ["Si", 0.0, 0.75, 0.173], ["Si", 0.25, 0.5, 0.173], ["Si", 0.5, 0.25, 0.173], ["Si", 0.75, 0.0, 0.173], ["Si", 0.5, 0.75, 0.173], ["Si", 0.75, 0.5, 0.173], ["Si", 0.125, 0.125, 0.1298], ["Si", 0.375, 0.375, 0.1298], ["Si", 0.125, 0.625, 0.1298], ["Si", 0.375, 0.875, 0.1298], ["Si", 0.625, 0.125, 0.1298], ["Si", 0.875, 0.375, 0.1298], ["Si", 0.625, 0.625, 0.1298], ["Si", 0.875, 0.875, 0.1298], ["Si", 0.9969, 0.0049, 0.0854], ["Si", 0.246, 0.2543, 0.0853], ["Si", 0.9976, 0.5037, 0.0871], ["Si", 0.2535, 0.7488, 0.0871], ["Si", 0.499, 0.0013, 0.0858], ["Si", 0.7495, 0.2502, 0.0866], ["Si", 0.4944, 0.5064, 0.085], ["Si", 0.7444, 0.7566, 0.0855], ["Si", 0.1216, 0.3833, 0.0421], ["Si", 0.3729, 0.1292, 0.0434], ["Si", 0.1284, 0.8765, 0.0468], ["Si", 0.377, 0.6357, 0.0387], ["Si", 0.6201, 0.3765, 0.0451], ["Si", 0.8748, 0.1325, 0.0403], ["Si", 0.6223, 0.8801, 0.0393], ["Si", 0.8789, 0.6385, 0.045], ["Si", 0.9741, 0.2873, 0.9976], ["Si", 0.2625, 0.9848, 0.0029], ["Si", 0.0217, 0.7464, 0.0006], ["Si", 0.2209, 0.5337, 0.0003], ["Si", 0.5162, 0.2341, 0.0004], ["Si", 0.7264, 0.029, 0.9976], ["Si", 0.4766, 0.7873, 0.9909], ["Si", 0.7643, 0.4939, 0.0088], ["Ta", 0.6561, 0.762, 0.7516], ["Ta", 0.1109, 0.6286, 0.778], ["Ga", 0.8988, 0.2121, 0.9056], ["O", 0.9205, 0.312, 0.8552], ["O", 0.3786, 0.8821, 0.444], ["O", 0.3072, 0.9805, 0.5362], ["O", 0.7464, 0.061, 0.6493], ["O", 0.0625, 0.4367, 0.7951], ["O", 0.8069, 0.1999, 0.5691], ["O", 0.6191, 0.131, 0.9891], ["O", 0.5017, 0.1468, 0.8804], ["O", 0.8014, 0.9611, 0.5427], ["O", 0.818, 0.3312, 0.771], ["Ga", 0.6373, 0.2334, 0.5749], ["Ga", 0.3317, 0.2786, 0.689], ["Ga", 0.5633, 0.4177, 0.6474], ["Ta", 0.4129, 0.5348, 0.7338], ["O", 0.5583, 0.8442, 0.5405], ["O", 0.1244, 0.5036, 0.6218], ["O", 0.2812, 0.0102, 0.7766], ["Ta", 0.4316, 0.0263, 0.7378], ["O", 0.1976, 0.6891, 0.7232], ["Ta", 0.5574, 0.7162, 0.5933], ["O", 0.7548, 0.2948, 0.9168], ["Ta", 0.4675, 0.7696, 0.8826], ["O", 0.5426, 0.9021, 0.7536], ["O", 0.0543, 0.9315, 0.7], ["O", 0.0349, 0.542, 0.4805], ["Ga", 0.2297, 0.4034, 0.816], ["O", 0.8789, 0.3054, 0.6823], ["O", 0.4782, 0.4621, 0.7828], ["O", 0.7635, 0.8478, 0.792], ["O", 0.8669, 0.395, 0.9887], ["O", 0.2371, 0.2436, 0.9086], ["Ga", 0.8269, 0.1992, 0.6353], ["Ta", 0.9105, 0.8013, 0.8216], ["Ta", 0.946, 0.3461, 0.7338], ["O", 0.1286, 0.1134, 0.4455], ["O", 0.9371, 0.0004, 0.4715], ["O", 0.6233, 0.621, 0.4423], ["O", 0.1955, 0.7446, 0.8086], ["Ga", 0.4751, 0.282, 0.7914], ["O", 0.2594, 0.6844, 0.648], ["O", 0.7517, 0.1183, 0.8427], ["O", 0.9732, 0.8168, 0.9596], ["O", 0.9769, 0.7369, 0.7582], ["Ta", 0.1973, 0.831, 0.6765], ["O", 0.7253, 0.5185, 0.865], ["O", 0.0331, 0.7177, 0.6669], ["O", 0.6025, 0.8993, 0.87], ["O", 0.7657, 0.7813, 0.7063], ["Ga", 0.365, 0.3016, 0.5878], ["Ta", 0.4367, 0.4822, 0.5212], ["O", 0.3029, 0.5665, 0.4997], ["O", 0.6795, 0.3152, 0.625], ["O", 0.5435, 0.5946, 0.5386], ["O", 0.5023, 0.3208, 0.5515], ["O", 0.1797, 0.7755, 0.4711], ["O", 0.7251, 0.7173, 0.5786], ["O", 0.5226, 0.7587, 0.9423], ["O", 0.8623, 0.8263, 0.8765], ["O", 0.9736, 0.061, 0.9015], ["Ta", 0.7823, 0.4659, 0.9163], ["O", 0.2723, 0.2399, 0.4875], ["O", 0.0469, 0.1028, 0.5402], ["O", 0.1727, 0.4812, 0.8648], ["O", 0.4633, 0.2804, 0.9548], ["O", 0.2749, 0.4507, 0.6955], ["O", 0.2644, 0.5238, 0.7749], ["Ta", 0.5957, 0.0508, 0.8449], ["Ta", 0.8797, 0.0931, 0.5211], ["O", 0.0344, 0.9156, 0.8168], ["O", 0.4948, 0.6815, 0.7309], ["O", 0.1965, 0.927, 0.62], ["Ga", 0.6077, 0.5192, 0.8213], ["O", 0.6158, 0.3373, 0.8238], ["O", 0.119, 0.6384, 0.9871], ["O", 0.2683, 0.4758, 0.9565], ["O", 0.3143, 0.7029, 0.8981], ["O", 0.5204, 0.4354, 0.7033], ["O", 0.1456, 0.7091, 0.5576], ["O", 0.5442, 0.5719, 0.6267], ["O", 0.3229, 0.4602, 0.5727], ["O", 0.18, 0.0412, 0.9661], ["O", 0.7803, 0.1934, 0.4819], ["O", 0.4963, 0.0641, 0.6851], ["O", 0.7073, 0.5474, 0.9633], ["Ga", 0.2475, 0.6037, 0.5916], ["O", 0.3716, 0.7291, 0.5789], ["Ga", 0.1516, 0.6406, 0.5022], ["O", 0.9994, 0.1271, 0.6397], ["O", 0.2013, 0.0255, 0.8688], ["Ga", 0.5932, 0.0111, 0.6383], ["Ga", 0.0623, 0.1047, 0.6951], ["O", 0.0114, 0.2471, 0.9492], ["Ga", 0.156, 0.1021, 0.6177], ["O", 0.3408, 0.2841, 0.8286], ["Ga", 0.0021, 0.4731, 0.8544], ["Ga", 0.9324, 0.7953, 0.7057], ["Ga", 0.2534, 0.846, 0.5675], ["Ga", 0.2081, 0.1236, 0.5233], ["O", 0.245, 0.1892, 0.5786], ["O", 0.9798, 0.6342, 0.8274], ["O", 0.3676, 0.8904, 0.9842], ["O", 0.5252, 0.6506, 0.8481], ["Ta", 0.1366, 0.562, 0.6756], ["O", 0.9445, 0.5073, 0.9092], ["O", 0.5452, 0.0874, 0.5824], ["O", 0.4893, 0.4286, 0.4666], ["O", 0.8832, 0.3811, 0.4472], ["O", 0.5517, 0.8501, 0.631], ["O", 0.418, 0.4464, 0.8872], ["Ta", 0.3967, 0.2818, 0.899], ["Ga", 0.2828, 0.5423, 0.9045], ["Ga", 0.8966, 0.9187, 0.9235], ["O", 0.5227, 0.1055, 0.7919], ["O", 0.0451, 0.2068, 0.7401], ["Ga", 0.7756, 0.2817, 0.825], ["O", 0.3959, 0.2222, 0.7397], ["O", 0.7809, 0.7692, 0.4796], ["Ta", 0.2229, 0.9241, 0.8234], ["O", 0.218, 0.1566, 0.6726], ["O", 0.7688, 0.9899, 0.9505], ["O", 0.3825, 0.8796, 0.8441], ["O", 0.0208, 0.5052, 0.7179], ["O", 0.3198, 0.9112, 0.7039], ["Ga", 0.7269, 0.8131, 0.5311], ["O", 0.5215, 0.0475, 0.4812], ["Ga", 0.1382, 0.1057, 0.9161], ["O", 0.6869, 0.6144, 0.779], ["O", 0.4254, 0.3053, 0.6412], ["Ga", 0.4872, 0.9935, 0.535]]}, "structure_after_r2scan": {"lattice_angstrom": [[10.88, 0.0, 0.0], [0.0, 10.88, 0.0], [0.0, 0.0, 31.441]], "sites_fractional": [["Si", 0.0217, 0.0189, 0.4312], ["Si", 0.236, 0.2216, 0.4377], ["Si", 0.975, 0.4811, 0.4314], ["Si", 0.2814, 0.7804, 0.4314], ["Si", 0.4879, 0.988, 0.4342], ["Si", 0.7905, 0.2573, 0.4347], ["Si", 0.5344, 0.5066, 0.4246], ["Si", 0.7283, 0.72, 0.4313], ["Si", 0.13, 0.3728, 0.3946], ["Si", 0.3782, 0.1265, 0.3913], ["Si", 0.1277, 0.8727, 0.3902], ["Si", 0.3786, 0.6225, 0.3911], ["Si", 0.6419, 0.3605, 0.3881], ["Si", 0.8863, 0.1248, 0.387], ["Si", 0.629, 0.8758, 0.3918], ["Si", 0.8736, 0.6217, 0.3879], ["Si", 0.0072, 0.2553, 0.3459], ["Si", 0.2509, 0.0023, 0.3465], ["Si", 0.0003, 0.7495, 0.3465], ["Si", 0.2502, 0.4991, 0.348], ["Si", 0.5014, 0.2492, 0.3465], ["Si", 0.7517, 0.9995, 0.3469], ["Si", 0.5013, 0.7525, 0.3468], ["Si", 0.7522, 0.497, 0.3444], ["Si", 0.125, 0.125, 0.3028], ["Si", 0.375, 0.375, 0.3028], ["Si", 0.125, 0.625, 0.3028], ["Si", 0.375, 0.875, 0.3028], ["Si", 0.625, 0.125, 0.3028], ["Si", 0.875, 0.375, 0.3028], ["Si", 0.625, 0.625, 0.3028], ["Si", 0.875, 0.875, 0.3028], ["Si", 0.0, 0.0, 0.2595], ["Si", 0.25, 0.25, 0.2595], ["Si", 0.0, 0.5, 0.2595], ["Si", 0.25, 0.75, 0.2595], ["Si", 0.5, 0.0, 0.2595], ["Si", 0.75, 0.25, 0.2595], ["Si", 0.5, 0.5, 0.2595], ["Si", 0.75, 0.75, 0.2595], ["Si", 0.125, 0.375, 0.2163], ["Si", 0.375, 0.125, 0.2163], ["Si", 0.125, 0.875, 0.2163], ["Si", 0.375, 0.625, 0.2163], ["Si", 0.625, 0.375, 0.2163], ["Si", 0.875, 0.125, 0.2163], ["Si", 0.625, 0.875, 0.2163], ["Si", 0.875, 0.625, 0.2163], ["Si", 0.0, 0.25, 0.173], ["Si", 0.25, 0.0, 0.173], ["Si", 0.0, 0.75, 0.173], ["Si", 0.25, 0.5, 0.173], ["Si", 0.5, 0.25, 0.173], ["Si", 0.75, 0.0, 0.173], ["Si", 0.5, 0.75, 0.173], ["Si", 0.75, 0.5, 0.173], ["Si", 0.125, 0.125, 0.1298], ["Si", 0.375, 0.375, 0.1298], ["Si", 0.125, 0.625, 0.1298], ["Si", 0.375, 0.875, 0.1298], ["Si", 0.625, 0.125, 0.1298], ["Si", 0.875, 0.375, 0.1298], ["Si", 0.625, 0.625, 0.1298], ["Si", 0.875, 0.875, 0.1298], ["Si", 0.9977, 0.0022, 0.0863], ["Si", 0.2472, 0.2517, 0.0855], ["Si", 0.9987, 0.4997, 0.0868], ["Si", 0.2523, 0.7484, 0.087], ["Si", 0.5001, 0.9984, 0.0849], ["Si", 0.7455, 0.2521, 0.0872], ["Si", 0.4952, 0.5036, 0.0848], ["Si", 0.7458, 0.7533, 0.0854], ["Si", 0.1216, 0.3763, 0.0413], ["Si", 0.3674, 0.1219, 0.0429], ["Si", 0.1235, 0.8723, 0.0462], ["Si", 0.3727, 0.6289, 0.039], ["Si", 0.6148, 0.3711, 0.0429], ["Si", 0.8699, 0.1282, 0.0437], ["Si", 0.6221, 0.8711, 0.0378], ["Si", 0.8733, 0.6278, 0.0448], ["Si", 0.9708, 0.2737, 0.0002], ["Si", 0.2589, 0.976, 0.0016], ["Si", 0.0154, 0.7362, 0.0027], ["Si", 0.2172, 0.5282, 0.9996], ["Si", 0.5095, 0.2236, 0.9998], ["Si", 0.7256, 0.0269, 0.9996], ["Si", 0.4709, 0.7758, 0.9924], ["Si", 0.7633, 0.4822, 0.0063], ["Ta", 0.6469, 0.7403, 0.7519], ["Ta", 0.1082, 0.6031, 0.7788], ["Ga", 0.8575, 0.1561, 0.9218], ["O", 0.883, 0.3127, 0.8623], ["O", 0.3861, 0.8799, 0.4447], ["O", 0.3024, 0.9707, 0.5303], ["O", 0.7319, 0.0495, 0.6481], ["O", 0.0446, 0.4065, 0.7957], ["O", 0.7965, 0.1899, 0.5686], ["O", 0.6128, 0.1201, 0.9887], ["O", 0.4801, 0.1209, 0.8808], ["O", 0.7856, 0.9534, 0.5404], ["O", 0.8097, 0.2983, 0.7744], ["Ga", 0.6271, 0.2195, 0.5745], ["Ga", 0.316, 0.2592, 0.6865], ["Ga", 0.5492, 0.406, 0.6463], ["Ta", 0.392, 0.5213, 0.7338], ["O", 0.5455, 0.8316, 0.5339], ["O", 0.1171, 0.4954, 0.6219], ["O", 0.2696, 0.9838, 0.7761], ["Ta", 0.4192, 0.0035, 0.7352], ["O", 0.2093, 0.6445, 0.7249], ["Ta", 0.5457, 0.6977, 0.587], ["O", 0.7346, 0.2671, 0.9231], ["Ta", 0.4623, 0.7503, 0.8835], ["O", 0.5329, 0.8823, 0.7529], ["O", 0.037, 0.9225, 0.6977], ["O", 0.0106, 0.5529, 0.4747], ["Ga", 0.2106, 0.37, 0.8168], ["O", 0.8586, 0.2919, 0.6857], ["O", 0.4644, 0.4415, 0.7811], ["O", 0.7566, 0.8267, 0.7919], ["O", 0.869, 0.383, 0.9887], ["O", 0.2194, 0.2313, 0.9067], ["Ga", 0.8101, 0.1917, 0.6375], ["Ta", 0.9031, 0.7786, 0.8213], ["Ta", 0.9336, 0.3262, 0.7366], ["O", 0.1356, 0.1077, 0.4516], ["O", 0.9464, 0.9943, 0.4751], ["O", 0.6253, 0.6141, 0.443], ["O", 0.1963, 0.7187, 0.8085], ["Ga", 0.4595, 0.2593, 0.7896], ["O", 0.2474, 0.6771, 0.6462], ["O", 0.7208, 0.0951, 0.8434], ["O", 0.9551, 0.8034, 0.9626], ["O", 0.9807, 0.7197, 0.7578], ["Ta", 0.1793, 0.8322, 0.6667], ["O", 0.7045, 0.492, 0.8665], ["O", 0.0308, 0.7065, 0.6699], ["O", 0.5975, 0.8777, 0.8747], ["O", 0.7605, 0.7576, 0.7076], ["Ga", 0.3511, 0.2926, 0.5877], ["Ta", 0.4228, 0.4525, 0.5171], ["O", 0.2812, 0.5178, 0.4924], ["O", 0.6675, 0.3034, 0.6245], ["O", 0.5177, 0.577, 0.5333], ["O", 0.4911, 0.3038, 0.5508], ["O", 0.2197, 0.7564, 0.4795], ["O", 0.7111, 0.6982, 0.5703], ["O", 0.5103, 0.7368, 0.9435], ["O", 0.8554, 0.8031, 0.8765], ["O", 0.9636, 0.0403, 0.8983], ["Ta", 0.7817, 0.4347, 0.9137], ["O", 0.2768, 0.242, 0.4884], ["O", 0.0429, 0.0926, 0.5461], ["O", 0.1598, 0.4657, 0.8624], ["O", 0.4486, 0.2628, 0.954], ["O", 0.2613, 0.4272, 0.6939], ["O", 0.2491, 0.4871, 0.7762], ["Ta", 0.5675, 0.021, 0.8447], ["Ta", 0.8712, 0.0846, 0.5221], ["O", 0.0304, 0.8886, 0.818], ["O", 0.4832, 0.6634, 0.7339], ["O", 0.165, 0.9308, 0.6194], ["Ga", 0.5913, 0.4955, 0.8215], ["O", 0.5968, 0.3145, 0.8233], ["O", 0.1163, 0.6345, 0.987], ["O", 0.2619, 0.4708, 0.9551], ["O", 0.3021, 0.6907, 0.8947], ["O", 0.5029, 0.4318, 0.7009], ["O", 0.1398, 0.6847, 0.5519], ["O", 0.5362, 0.5568, 0.6218], ["O", 0.3136, 0.4509, 0.5718], ["O", 0.181, 0.023, 0.9619], ["O", 0.7812, 0.1836, 0.4812], ["O", 0.4897, 0.0383, 0.6834], ["O", 0.7089, 0.5261, 0.9596], ["Ga", 0.2369, 0.5952, 0.5912], ["O", 0.3613, 0.7181, 0.5731], ["Ga", 0.1439, 0.6085, 0.4988], ["O", 0.9774, 0.1262, 0.6381], ["O", 0.1927, 0.0073, 0.8675], ["Ga", 0.583, 0.9916, 0.6356], ["Ga", 0.0533, 0.0944, 0.6908], ["O", 0.9947, 0.2133, 0.9529], ["Ga", 0.1196, 0.0974, 0.607], ["O", 0.3268, 0.2566, 0.8278], ["Ga", 0.9872, 0.453, 0.8546], ["Ga", 0.9266, 0.7847, 0.7074], ["Ga", 0.2635, 0.8061, 0.5366], ["Ga", 0.2023, 0.1159, 0.5198], ["O", 0.2385, 0.178, 0.5754], ["O", 0.9705, 0.6125, 0.826], ["O", 0.367, 0.8825, 0.9845], ["O", 0.5143, 0.6321, 0.8477], ["Ta", 0.1289, 0.5464, 0.677], ["O", 0.9385, 0.4997, 0.9088], ["O", 0.5381, 0.0717, 0.5807], ["O", 0.4911, 0.4153, 0.4633], ["O", 0.8794, 0.3734, 0.4467], ["O", 0.5468, 0.8311, 0.6251], ["O", 0.403, 0.4259, 0.8849], ["Ta", 0.3815, 0.2622, 0.8983], ["Ga", 0.2715, 0.5283, 0.9017], ["Ga", 0.8935, 0.8975, 0.9223], ["O", 0.503, 0.0833, 0.7903], ["O", 0.0358, 0.1897, 0.7378], ["Ga", 0.7567, 0.2574, 0.8282], ["O", 0.3817, 0.198, 0.7367], ["O", 0.7841, 0.7688, 0.4756], ["Ta", 0.219, 0.9013, 0.8237], ["O", 0.1993, 0.1506, 0.6659], ["O", 0.7847, 0.0072, 0.9506], ["O", 0.3881, 0.8719, 0.8435], ["O", 0.0112, 0.485, 0.718], ["O", 0.2996, 0.9007, 0.7005], ["Ga", 0.7154, 0.8042, 0.5255], ["O", 0.5265, 0.0471, 0.48], ["Ga", 0.1234, 0.0917, 0.9144], ["O", 0.6758, 0.5943, 0.7806], ["O", 0.4167, 0.2892, 0.6401], ["Ga", 0.4827, 0.9864, 0.532]]}, "definitions": "The barrier for holes is the channel's valence edge less the insulator's, and that for electrons is the insulator's conduction edge less the channel's. By our own rule, the glass's valence edge passes over one filled level for every 20 anions, which in oxides usually puts it 0.2 to 0.7 eV under the highest, and with nitrogen can put it further. Its conduction edge passes over up to as many empty levels that are spread over fewer than ten atoms.", "run_times": ["r²SCAN and HSE06 on the channel's crystal in our DFT code (8 atoms): 26 s on 16 vCPUs (Intel Xeon).", "melt, quench and vibrations of the glass with PET-MAD, 6 runs (110 atoms): 1,133 to 1,298 s each on 4 vCPUs (Intel Xeon).", "r²SCAN relaxation of the glass in our DFT code, 6 runs (110 atoms): 248 to 396 s each on 16 vCPUs (AMD EPYC, Intel Xeon).", "levels of the glass in our DFT code, once with HSE06 and twice with dielectric-dependent PBE0, 6 runs (110 atoms): 344 to 570 s each on 16 vCPUs (AMD EPYC).", "melt and quench of the insulator on the channel with PET-MAD, 10 runs (220 atoms): 1,293 to 3,387 s each on 16 vCPUs (AMD EPYC).", "r²SCAN relaxation of the stack in our DFT code, 10 runs (220 atoms): 102 to 489 s each on 16 vCPUs (AMD EPYC, Intel Xeon)."]}